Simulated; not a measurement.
{"formula": "Ca2SiSe4", "space_group": "Pnma", "property": "electric field gradients and quadrupole couplings", "method": {"name": "r²SCAN+rVV10", "program": "dft", "known_error": "In our tests on 74 crystals, 83 quadrupole couplings of various elements lay typically 10% from the measured ones, and within 25% four times in five, though small ones can be far off."}, "notes": ["The gradients are for atoms at rest. Vzz is the tensor's principal value of largest size. A coupling is the size of eQVzz/h, for the isotope's tabulated quadrupole moment Q (Stone, IAEA, INDC(NDS)-0833, 2021). A site's number counts its element's sites in the structure's order.", "The remaining notes are on the crystal's structure and ground state.", "The gap in r²SCAN+rVV10 is typically 20 to 30% too narrow, by our tests."], "caution": "The crystal's structure or ground state is in some doubt; see the notes after the results.", "values": {"sites": {"Ca1": {"Vzz_1e21_V_per_m2": -1.48, "asymmetry": 0.54, "Vzz_axis": "at 23° to its shortest bond (to Se)", "isotope": "43Ca", "quadrupole_coupling_size_MHz": 1.46, "highest_NQR_line_MHz": 0.303}, "Ca2": {"Vzz_1e21_V_per_m2": 1.18, "asymmetry": 0.19, "Vzz_axis": "at 78° to its shortest bond (to Se)", "isotope": "43Ca", "quadrupole_coupling_size_MHz": 1.16, "highest_NQR_line_MHz": 0.248}, "Si": {"Vzz_1e21_V_per_m2": -0.44, "asymmetry": 0.03}, "Se1": {"Vzz_1e21_V_per_m2": 27.6, "asymmetry": 0.16}, "Se2": {"Vzz_1e21_V_per_m2": 28.7, "asymmetry": 0.11}, "Se3": {"Vzz_1e21_V_per_m2": 27.5, "asymmetry": 0.06}}}, "structure": {"cell": {"a": 14.038, "b": 8.527, "c": 6.521}, "sites": [["Ca", "4a", 0, 0, 0], ["Ca", "4c", 0.2275, 0.25, 0.4767], ["Si", "4c", 0.4074, 0.25, 0.9005], ["Se", "4c", 0.0586, 0.25, 0.7297], ["Se", "4c", 0.4085, 0.25, 0.2464], ["Se", "8d", 0.1702, 0.5399, 0.2606]], "relaxed_in": "r²SCAN+rVV10", "starting_structure": "a calculated one from the Materials Project"}, "ground_state": {"method": "r²SCAN+rVV10", "program": "dft", "energy_above_hull_meV_per_atom": 8, "magnetic_order": "none"}, "notes_on_the_results": {"notes": ["The remaining notes are on the crystal's structure and ground state.", "Learned potentials relaxed some other structures of this formula and put them higher, and DFT didn't calculate them, so one may still be lower."]}, "run_times": {"this_property": ["r²SCAN+rVV10 single point with electric field gradients (28 atoms, 48 k-points): 23 s on 16 vCPUs (AMD EPYC)."]}}